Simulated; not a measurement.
{"formula": "VMoCoPt", "space_group": "Pmmm", "property": "magnetic moments under pressure", "method": {"name": "r²SCAN, from cells of slightly less and more volume with the shape and atoms relaxed, at 0 K", "program": "dft", "known_error": "In our tests of r²SCAN on three strongly magnetic metals, the net moment's fall with pressure was within 12% of the measured one in two of them, but three times too small in YFe₂, and in 29 crystals whose d ln m/d ln V was 1 or more, another meta-GGA found no magnetic order in half, and typically differed by a factor of two in the rest."}, "notes": ["The values leave out spin–orbit coupling.", "The remaining notes are on the crystal's structure and ground state.", "r²SCAN puts the magnetic metals Cr, Fe and Co too low in energy beside many of their compounds, so one that has been made can seem unstable, most of all where that element is among its competing phases.", "r²SCAN can give a metal moments that are too large, or that the real one lacks, and can choose the wrong order."], "structure": {"cell": {"a": 3.653, "b": 3.834, "c": 3.859}, "sites": [["V", "1a", 0, 0, 0], ["Mo", "1f", 0.5, 0.5, 0], ["Co", "1g", 0, 0.5, 0.5], ["Pt", "1d", 0.5, 0, 0.5]], "relaxed_in": "r²SCAN", "starting_structure": "a calculated one from the Alexandria database"}, "values": {"log_moment_slope_with_log_volume": 3.22, "hydrostatic_bulk_modulus_GPa": 237}, "ground_state": {"method": "r²SCAN", "program": "dft", "energy_above_hull_meV_per_atom": 102, "magnetic_order": "antiferromagnetic"}, "notes_on_the_results": {"notes": ["With 2% less and more volume (steps of 0.02 in ln V), and the shape and atoms relaxed, in the same magnetic order, the pressure changes by +4.97 and −4.53 GPa, which is a bulk modulus of 237 GPa. Each 1% of volume changes a by 0.41%, b by 0.34% and c by 0.26%.", "The integral of the spin density's size, which is 0.39 μB per atom, changes by −6.70% when squeezed and by +6.19% when stretched, so d ln m/d ln V is 3.22."]}, "run_times": {"this_property": ["r²SCAN relaxation in a fixed cell, 6 runs (8 atoms, 800 k-points, spin-polarised, 1 step): 16 to 20 s each on 16 vCPUs (AMD EPYC), summing to 1.8 min."]}}